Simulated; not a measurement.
{"property": "core-level binding energies and their shifts (XPS)", "surface": "fluorinated monoclinic HfO₂(001), with 7.6 bridging F per nm²", "species": "EtSH (ethanethiol), adsorbed whole. Its S is bonded to 1 Hf of the surface. It donates 1 hydrogen bond.", "structure_from": "r²SCAN+rVV10 in our DFT code relaxed it, after a search with a learned potential. It's the lowest structure found in which the adsorbate stays whole, and its reactions, which may lead lower, weren't searched for. In that functional it lies at -1.20 eV from the clean slab and the free adsorbate.", "series": ["Core levels after adsorption of ethyl compounds, EtX, on fluorinated monoclinic HfO₂(001), with 7.6 bridging F per nm², changing the head group X", "Core levels after adsorption of EtSH on monoclinic HfO₂(001), changing how the surface is ended"], "slab": "The slab was cut from the bulk crystal, with 4 trilayers, of which the lowest is held. Water was split on it, at places that were sought with the learned potential PET-MAD and ranked in r²SCAN+rVV10, and each OH was then replaced by F. Its back has the same ending, which is held too. Here its cell has 16 F, 56 O, 32 Hf, 2 C, S and 6 H in all, on 1.06 nm², which makes 0.95 of the added species per nm². A form in which half of the F have changed places with O is lower by about 0.01 eV for each F. The clean face is metastable, as a rearranged form of a slab of 104 atoms lies about 0.2 eV lower in r²SCAN+rVV10.", "definition": "A binding energy is the energy that takes one electron out of that atom's core shell, with the other electrons relaxed and the nuclei held, as in the main line of an X-ray photoelectron spectrum (XPS). It counts from the clean face's vacuum level, with the substrate's own lines held where they are on the clean face, as spectra are aligned in practice. A measured spectrum counts from the sample's Fermi level, and so lies several eV lower, so it's the distances between the lines here, the substrate's included, that compare with one. A shift is this line less the other, so that a positive one is a higher binding energy. Its initial-state part is the change in the depth of the shell's Kohn–Sham level without a hole, and its final-state part is the rest, which is negative where the hole is better screened. Satellites, multiplets and vibrations are left out.", "method": "Plane-wave PAW DFT in VASP 6.6.1, in r²SCAN, HSE06 and PBEsol, all on that one structure, with a cutoff of 450 eV, real-space projectors, Gaussian smearing of 0.05 eV, the Γ point, and the Coulomb kernel cut off across the vacuum. The PAW files are F, O, Hf_sv_GW, C, S_GW and H. Each energy is the difference of two self-consistent total energies, with and without the hole (ΔSCF). The hole is spherical and has no spin, and the rest of the core is frozen. The runs have no spin. The electron leaves the slab. Our own classical correction turns the thin slab, with a hole in every cell, into a thick solid with one hole. It treats the hole as a charge in a layered dielectric (after Komsa and Pasquarello, Phys. Rev. Lett. 110, 095505, 2013), whose permittivity is the slab's own answer to a field in r²SCAN. With a hole the bands' fillings are held, with few or no empty bands, so VASP's warnings of too few bands and of their order are expected. The energy is minimised until a step gains under 3 meV, or for at most 16 steps (twice, if those still gain over 30), in PBEsol from the ground state's orbitals, and then in each other functional from the last one's. That aims at the state which grows out of the ground state, though where the hole pulls an empty level down, electrons can drift into it. Charges are Bader's, from critic2, and count the hole's own. They're only a rough guide to a shift, since a hole makes its atom's basin swell, and the border between two atoms of one element moves easily. So a species' gain of Bader electrons overstates what the hole draws from the slab, most of all where its atom is bonded to the surface. A bond here is a distance within about 0.4 Å of the sum of two covalent radii.", "scale": "The calculation gives only differences, so each functional is made to match one measured line of each element, which no shift depends on: S 2p3/2 at 170.2 eV in H2S gas (as given by Jolly, 1980); C 1s at 290.84 eV in CH4 gas (as given by Wang and Chong, 2025); Hf 4f7/2 at 14.2 eV from the Fermi level in hafnium (as given by the X-Ray Data Booklet), with HSE06 made to match r²SCAN on HfCl4 gas instead; O 1s at 539.9 eV in H2O gas (as given by Ozaki et al., 2016). ", "known_errors": "Our lab check was on OH, water and small molecules on oxides, half of them on TiO₂. r²SCAN missed 14 measured shifts between two lines of one element in one sample by 0.30 eV on average, or 11% of their mean size (HSE06 by 0.31 eV and PBEsol by 0.29 eV), and by 1.1 at most, and had the right sign in 14 of the 14 of 0.2 eV or more. It missed 4 distances between lines of unlike elements by 0.34 eV on average, or 0.16% (HSE06 by 0.26 eV and PBEsol by 0.53 eV), and by 0.5 at most. That met our own marks. It had no case like this one, with such a species on this sort of substrate, so these values' errors may be larger. A transition metal's own line in a compound is less sure: r²SCAN missed 6 measured shifts of Ti, Cr, Fe and Co between gases by 0.45 eV on average, or 18% (HSE06 by 0.30 eV). The scale of Hf is set in a metallic crystal, and carries over to other materials less well. On such scales r²SCAN's binding energies of gases were off from measurements by -0.1 to +0.1 eV for Sn, -1.2 to -0.3 eV for Ti, -1.1 to -0.3 eV for Cr, +0.3 to +0.4 eV for Fe and +0.2 to +0.9 eV for Co (at most 0.3%), and no other element was tested. A distance between such a line and another element's has that error too, and shifts between like compounds should be surer. On the molecules by which we chose the PAW files, r²SCAN's shifts differed on average from those of all-electron PySCF, whose whole core relaxes, by 0.29 eV for S (6%; 6 molecules; 0.05 eV in the final-state part alone), 0.05 eV for C (1%; 10 molecules; 0.03 eV in the final-state part alone), 0.04 eV for Hf (2%; 3 molecules; 0.25 eV in the final-state part alone) and 0.03 eV for O (2%; 8 molecules; 0.05 eV in the final-state part alone). In tests on a few insulators and semiconductors, a line moved by 0.03 eV on average and 0.16 at most with the holes twice as far apart, at the same coverage (21 holes, in PBEsol); by 0.03 eV on average and 0.10 at most with a thicker slab (9 holes, in PBEsol); by 0.01 eV on average and 0.08 at most with a finer k-mesh (15 holes, in PBEsol); by 0.03 eV on average and 0.13 at most with a cutoff of 600 eV and exact projectors (9 holes, in r²SCAN). Between our thin slabs of one compound, the distance of the substrate's own lines from each other varies by up to about 0.4 eV (0.7 in SrTiO₃). No shift of a surface species from a free molecule was checked against measurements, and such a one also has the error of the face's vacuum level. The lines are for this coverage, and include the field of the species in the other cells. In three PBEsol tests outside metals, a quarter of the coverage moved a line by 0.14 to 0.37 eV, or 14 to 27% of the species' change to the vacuum level. A line also depends on its structure: bonds 0.02 Å shorter moved one molecule's Hf 4f by 0.22 eV.", "substrate": {"about": "Its own lines are of a hole on one atom near the clean slab's middle, which is only 5 Å under its outermost atoms, moved by their initial-state shifts to the mean of that element's atoms there.", "binding_energy_eV": {"Hf 4f7/2": {"r²SCAN": 22.56, "HSE06": 22.59, "PBEsol": 22.15}, "O 1s": {"r²SCAN": 536.44, "HSE06": 536.48, "PBEsol": 536.52}}, "standard_deviation_of_those_atoms'_levels_in_r²SCAN_eV": {"Hf": 0.04, "O": 0.17}, "electronic_permittivity_in_the_slab's_middle_in_r²SCAN": 4.3, "change_of_the_vacuum_level_from_the_clean_face's_in_r²SCAN_eV": -0.65}, "lines": [{"line": "S 2p3/2", "atom": "S1", "which_is": "S in EtSH, bonded to H and C, and to Hf of the surface", "atoms_like_it_with_itself": 1, "bond_lengths_ang": {"H": [1.36], "C": [1.83], "surface Hf": [2.75]}, "hydrogen_bonds": ["donated to O, 2.01 Å from the H"], "height_over_the_clean_face's_outermost_heavy_atom_ang": 1.5, "binding_energy_eV": {"r²SCAN": 169.14, "HSE06": 169.23, "PBEsol": 169.12}, "shifts": [{"from": "free EtSH's S bonded to H and C", "eV": {"r²SCAN": -0.03, "HSE06": 0.03, "PBEsol": -0.1}, "initial-state_part_in_r²SCAN_eV": 1.52, "final-state_part_in_r²SCAN_eV": -1.55}], "in_r²SCAN": {"bader_charge_without_and_with_the_hole_e": [-0.12, -0.12], "species'_gain_of_bader_electrons_with_the_hole": 0.2, "correction_for_the_hole's_images_already_included_eV": 3.35}}, {"line": "C 1s", "atom": "C2", "which_is": "C in EtSH, bonded to 2 H, C and S", "atoms_like_it_with_itself": 1, "bond_lengths_ang": {"H": [1.09, 1.09], "C": [1.52], "S": [1.83]}, "height_over_the_clean_face's_outermost_heavy_atom_ang": 2.1, "binding_energy_eV": {"r²SCAN": 291.21, "HSE06": 291.27, "PBEsol": 291.17}, "shifts": [{"from": "free EtSH's C bonded to 2 H, C and S", "eV": {"r²SCAN": -0.33, "HSE06": -0.28, "PBEsol": -0.41}, "initial-state_part_in_r²SCAN_eV": 0.86, "final-state_part_in_r²SCAN_eV": -1.19}], "in_r²SCAN": {"bader_charge_without_and_with_the_hole_e": [-0.05, -1.07], "species'_gain_of_bader_electrons_with_the_hole": 0.13, "correction_for_the_hole's_images_already_included_eV": 3.47}}, {"line": "C 1s", "atom": "C3", "which_is": "C in EtSH, bonded to 3 H and C", "atoms_like_it_with_itself": 1, "bond_lengths_ang": {"H": [1.09, 1.09, 1.09], "C": [1.52]}, "height_over_the_clean_face's_outermost_heavy_atom_ang": 2.9, "binding_energy_eV": {"r²SCAN": 290.72, "HSE06": 290.75, "PBEsol": 290.67}, "shifts": [{"from": "free EtSH's C bonded to 3 H and C", "eV": {"r²SCAN": -0.18, "HSE06": -0.15, "PBEsol": -0.25}, "initial-state_part_in_r²SCAN_eV": 0.8, "final-state_part_in_r²SCAN_eV": -0.98}], "in_r²SCAN": {"bader_charge_without_and_with_the_hole_e": [0.08, -1.09], "species'_gain_of_bader_electrons_with_the_hole": 0.1, "correction_for_the_hole's_images_already_included_eV": 3.63}}, {"line": "Hf 4f7/2", "atom": "Hf4", "which_is": "surface Hf bonded to 4 O and 2 F, and to S of the species", "atoms_like_it_with_itself": 1, "bond_lengths_ang": {"O": [1.94, 2.05, 2.16, 2.25], "F": [2.1, 2.17], "species S": [2.75]}, "height_over_the_clean_face's_outermost_heavy_atom_ang": -1.0, "binding_energy_eV": {"r²SCAN": 22.54, "HSE06": 22.57, "PBEsol": 22.13}, "shifts": [{"from": "the substrate's own line", "eV": {"r²SCAN": -0.03, "HSE06": -0.02, "PBEsol": -0.02}, "initial-state_part_in_r²SCAN_eV": -0.2, "final-state_part_in_r²SCAN_eV": 0.17}], "in_r²SCAN": {"bader_charge_without_and_with_the_hole_e": [2.62, 2.75], "correction_for_the_hole's_images_already_included_eV": 2.99}}], "agreement_of_the_functionals": {"shifts_whose_sign_they_agree_on": 2, "shifts_whose_sign_they_disagree_on": 0, "other_shifts_within_0.1_eV_of_zero_in_one_or_more": 2, "their_mean_span": "0.09 eV, or 65% of the shifts' mean size"}, "clean_face's_top_atoms'_binding_energies_in_r²SCAN_eV": ["Hf bonded to 4 O and 2 F, 1.1 Å deep: 22.73", "Hf bonded to 5 O and 2 F, 1.4 Å deep: 22.87"], "structure": {"about": "In Å, with z along the outward normal. The atoms with lines are numbered, and the rest of the species and the slab's nearest atoms follow.", "cell_ang": [[10.179, 0.0, 0.0], [0.0, 10.368, 0.0], [0.0, 0.0, 25.0]], "atoms": ["S1 0.00 0.00 0.00", "C2 -0.28 1.71 0.56", "C3 0.88 2.23 1.40", "Hf4 -1.15 -0.29 -2.48", "H 0.65 3.24 1.74", "H 1.05 1.60 2.27", "H 1.79 2.27 0.81", "H -1.21 1.66 1.13", "H -0.47 2.34 -0.31", "H 1.26 0.17 -0.47", "O -2.51 0.84 -1.69", "O 2.70 0.84 -1.69", "O 0.18 1.08 -3.20", "F -2.19 -1.79 -1.45", "O -1.68 -1.82 -3.91", "F 0.50 -1.66 -2.20", "O -2.16 0.72 -4.22", "F -2.13 -6.97 -1.50", "F 0.50 -6.74 -2.11", "F 2.93 -1.77 -1.49", "F 2.95 3.40 -1.50", "Hf 1.88 2.19 -2.88", "Hf -3.22 2.19 -2.89", "Hf -3.19 -2.98 -2.86", "Hf -0.58 1.80 -5.14", "Hf 3.93 -0.32 -2.63", "Hf -1.15 -5.50 -2.64", "Hf -2.80 -0.81 -5.56"]}, "run_times": ["the ground state of a slab in VASP, in PBEsol and then r²SCAN and then HSE06, with its answer to a field (113 atoms): 2,993 s on 16 vCPUs (AMD EPYC).", "a core hole of a slab in VASP, in PBEsol and then r²SCAN and then HSE06, 4 runs (113 atoms): 1,258 to 2,099 s each on 16 vCPUs (AMD EPYC, Intel Xeon)."]}